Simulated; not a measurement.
{"formula": "Ni3PtN", "space_group": "Pm-3m", "property": "relaxed structure and formation energy", "method": {"name": "r²SCAN", "program": "dft", "known_error": "On magnetic metals in our tests, it missed measured formation enthalpies by 0.08 eV per atom and volumes by 2% on average. Its competing phases and elements may have used any of our builds. Put on one zero, their energies agreed within 0.13 meV per atom in nine of ten, but about one magnetic run in fifty ended in another state."}, "notes": ["A learned potential took the relaxation's first steps, and DFT finished it. No distortion of lower symmetry was looked for, except any that an order of spins or orbitals brings, so the crystal may be unstable against one.", "The values with spin–orbit coupling rest on a further run, with no atom moved and the spins started along c. All the others leave it out.", "The hull is built from a list of measured and predicted phases of these elements, in the same method. Most of those were relaxed by a learned potential and then loosely by DFT, which in a few left the potential's cell as it was.", "In our tests the cohesive energies of 22 transition metals missed by 0.4 eV per atom on average, and a compound carries its elements' errors in proportion.", "The states at the Fermi level are averaged over about 0.1 eV.", "The formation energy is relative to ferromagnetic fcc Ni, fcc Pt and N₂ molecules.", "Our list of phases has no other structure of this formula, so none was compared."], "caution": "Some of these results are doubtful; see the notes after them.", "values": {"formation_energy_eV_per_atom": -0.033, "energy_above_hull_meV_per_atom": 42, "cohesive_energy_eV_per_atom": 4.92, "band_gap_eV": 0.0, "states_at_fermi_level_per_eV_per_atom": 1.09, "unenhanced_sommerfeld_coefficient_mJ_per_K2_per_mol_of_atoms": 2.57, "density_g_per_cm3": 11.92, "volume_Å3_per_atom": 10.73, "magnetic_order": "ferromagnetic", "kind_of_order_is_decided_in_this_method": true, "net_moment_μB_per_formula_unit": 1.56, "formation_energy_with_spin_orbit_eV_per_atom": -0.027, "band_gap_with_spin_orbit_eV": 0.0, "states_at_fermi_level_with_spin_orbit_per_eV_per_atom": 0.96, "dimensions_of_bonding": 3, "is_polar": false, "nearest_neighbours_Å": {"Ni–N": 1.89, "Ni–Pt": 2.67}, "neighbours": {"Ni": "2 N at 1.89 Å (180° apart), 8 Ni at 2.67 Å and 4 Pt at 2.67 Å", "Pt": "12 Ni at 2.67 Å [cuboctahedron]", "N": "6 Ni at 1.89 Å [NNi₆ octahedron]"}, "shortest_distances_of_other_pairs_Å": {"Pt–Pt": 3.77}, "lowest_mixture_of_other_formulas": [{"formula": "Ni3Pt", "space_group": "Pm-3m", "share_of_atoms": 0.8, "formation_energy_eV_per_atom": -0.09, "structure_is_from": "the Materials Project"}, {"formula": "N2", "space_group": "Pa-3", "share_of_atoms": 0.2, "formation_energy_eV_per_atom": -0.016, "structure_is_from": "the Materials Project"}], "energy_above_that_mixture_meV_per_atom": 42}, "structure": {"cell": {"a": 3.772}, "sites": [["Ni", "3c", 0, 0.5, 0.5], ["Pt", "1a", 0, 0, 0], ["N", "1b", 0.5, 0.5, 0.5]], "relaxed_in": "r²SCAN", "before_relaxation": {"source": "a calculated one from the Alexandria database", "space_group": "Pm-3m", "cell": {"a": 3.799}, "sites": [["Ni", "3c", 0, 0.5, 0.5], ["Pt", "1a", 0, 0, 0], ["N", "1b", 0.5, 0.5, 0.5]]}}, "notes_on_the_results": {"notes": ["The relaxed crystal is itself among the listed phases, one built by analogy with a form of Fe₃PtN.", "DFT often gives a metal weak moments that the real one lacks, so this one's may not be real."]}, "run_times": {"relaxation_and_ground_state": ["The learned potential PET-OMat, first guess at the structure, which DFT may not use (5 atoms): 9 s on 4 vCPUs (AMD EPYC).", "r²SCAN single point, 14 runs: from 4 s (5 atoms, 686 k-points, light settings) to 27 s (10 atoms, 432 k-points, spin-polarised, light settings) on 4 vCPUs (AMD EPYC), summing to 3.0 min.", "r²SCAN single point (10 atoms, 1,024 k-points, spin-polarised): 18 s on 16 vCPUs (AMD EPYC).", "r²SCAN relaxation (5 atoms, 686 k-points, spin-polarised, 5 steps): 12 s on 4 vCPUs (AMD EPYC).", "r²SCAN relaxation (10 atoms, 1,024 k-points, spin-polarised, 5 steps): 22 s on 16 vCPUs (AMD EPYC).", "r²SCAN single point with band energies (5 atoms, 2,048 k-points, bands at 140 k-points, spin-polarised): 20 s on 4 vCPUs (AMD EPYC).", "r²SCAN single point with density of states (5 atoms, 500 k-points, 4,000-point k-mesh for the density of states, spin-polarised): 14 s on 4 vCPUs (AMD EPYC).", "r²SCAN+SOC single point with density of states (5 atoms, 500 k-points, 4,000-point k-mesh for the density of states): 20 s on 16 vCPUs (AMD EPYC).", "Together these used 32 vCPU-minutes."]}}